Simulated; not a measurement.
{"formula": "Li3PO4", "space_group": "Pmn2_1", "property": "pair of antisites", "of": {"defect": "O and P on each other's sites", "ends_as": "another defect, in which an exchanged atom lies far from the site that it was given", "charge": 0}, "method": {"name": "r²SCAN supercell, relaxed in a fixed cell", "program": "dft", "known_error": "It wasn't checked against measurement; in our tests larger cells changed it by up to 0.52 eV, and may change it by more where the two atoms aren't neighbours or leave their sites."}, "notes": ["Two nearby atoms of unlike elements, from among O and P, were exchanged in a supercell of 128 atoms that repeats every 11.4 Å, and all atoms were relaxed in the fixed cell.", "Only the neutral defect was calculated, though in a crystal with a gap a charged one may cost less.", "An element's sites are numbered in the order in which the structure lists them.", "The remaining notes are on the crystal's structure and ground state.", "The gap in r²SCAN is typically 20 to 30% too narrow, by our tests."], "caution": "Some of these results are doubtful; see the notes after them.", "structure": {"cell": {"a": 6.086, "b": 5.213, "c": 4.83}, "sites": [["Li", "2a", 0, 0.1581, 0], ["Li", "4b", 0.2473, 0.3272, 0.5009], ["P", "2a", 0, 0.8254, 0.509], ["O", "2a", 0, 0.1065, 0.4072], ["O", "2a", 0, 0.8198, 0.8285], ["O", "4b", 0.2082, 0.6865, 0.4026]], "relaxed_in": "r²SCAN", "starting_structure": "a measured one from the Crystallography Open Database"}, "values": {"energy_to_exchange_two_nearby_atoms_eV": 14.34}, "ground_state": {"method": "r²SCAN", "program": "dft", "energy_above_hull_meV_per_atom": 0, "magnetic_order": "none"}, "notes_on_the_results": {"notes": ["Those differ slightly, which adds to the error of any difference between the runs, and can by itself fail a check.", "The cheapest pair that stays exchanged is O2–P (3.67 Å), whose exchange takes 14.34 eV.", "The exchanged P ends 1.2 Å and the exchanged O ends 1.0 Å from the site that it was given, so the energy is that of what the swap turns into, and not of a plain pair of antisites. The distances that shorten by 0.4 Å or more, to under 3.6 Å, are 2 O–P from 3.12 to 1.58 Å, 1 Li–Li from 2.98 to 2.42 Å, 2 Li–Li from 3.05 to 2.53 Å, 2 Li–O from 3.00 to 2.13 Å, 2 Li–P from 3.43 to 2.84 Å, 1 Li–O from 2.94 to 2.49 Å and 19 more, which may include new bonds. In all, 2 Li, 3 O and 1 P move by 0.6 to 1.2 Å.", "The crystal's gap in r²SCAN is 6.83 eV, and the swap leaves 4.0 electrons in it, about 2.3 eV above the valence band, and 2.0 empty states in it, about 6.2 eV above the valence band. Further empty levels lie down to about 0.3 eV under the conduction band, and further filled levels lie up to about 0.3 eV above the valence band.", "A learned potential (PET-OMat) gave DFT its first guesses. It also pushed the atoms around this pair to look for other minima, and the lowest that it reached in that way led DFT to the form that counts. Also relaxed: O2–P (3.67 Å) from its first guess, 0.10 eV higher; O1–P (3.62 Å), 0.53 eV higher; O1–P (3.78 Å), 7.26 eV higher. O3–P (1.55 Å), O2–P (1.54 Å) and O1–P (1.55 Å) don't count, since on relaxing one of the two atoms goes back to its own site. But the exchange of O3–P (1.55 Å) then leaves another defect, with an atom of O 1.3 Å from the nearest O site. That takes only about 7.1 eV, on the relaxation's k-points and with no further check, so the crystal may disorder more easily than its swap suggests. Further pairs were relaxed only with that potential, which puts O3–P (3.73 Å), O3–P (3.64 Å) and O2–P (3.29 Å) higher, though it can misrank them."]}, "run_times": {"this_property": ["The learned potential PET-OMat, relaxations of a supercell with an antisite pair, 2 runs (128 atoms): 1.7 min (3 defect positions) and 6.8 min (6 defect positions) on 16 vCPUs.", "r²SCAN relaxation in a fixed cell, 12 runs (128 atoms, 4 k-points): from 25 s (5 steps) to 3.9 min (spin-polarised, 10 steps) on 16 vCPUs (Intel Xeon), summing to 19 min.", "r²SCAN single point, 15 runs (128 atoms): from 22 s (4 k-points, spin-polarised) to 82 s (16 k-points) on 16 vCPUs (Intel Xeon), summing to 11 min.", "r²SCAN single point, 2 runs (16 atoms): 6 s (32 k-points) and 11 s (128 k-points) on 4 vCPUs (Intel Xeon).", "r²SCAN single point (128 atoms, 4 k-points, spin-polarised): 5.4 min on 16 vCPUs (Intel Xeon).", "Together these used 12 vCPU-hours.", "Its runs, timed or not, include those on the perfect crystal."]}}